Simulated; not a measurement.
{"formula": "LiSbF6", "space_group": "R-3", "property": "electronic permittivity and Born charges", "method": {"name": "HSE06 perturbation theory, with the ions held, on the structure from r²SCAN", "program": "dft", "known_error": "In our tests of HSE06 on 19 crystals without moments, the electronic permittivity was typically 2% from the measured one, and at worst 35% too low."}, "notes": ["The indices and the reflectance, at normal incidence, hold well below the gap and above the vibrations, and the polarisability is by Clausius and Mossotti's relation. A single permittivity is a mean over directions, and the single index and the reflectance follow from the mean electronic permittivity. The principal indices are listed lowest first, and the birefringence is their spread.", "Tensors have x along a and y in the plane of a and b, and a Born tensor is that of the atom at its site's listed position, with a row for each direction of the field.", "The structure's stability wasn't tested in HSE06.", "The values leave out spin–orbit coupling.", "The remaining notes are on the crystal's structure and ground state.", "The gap of a halide in r²SCAN is typically 25 to 35% too narrow, by our tests."], "caution": "The crystal's structure or ground state is in some doubt; see the notes after the results.", "structure": {"cell": {"a": 5.09, "c": 13.609}, "sites": [["Li", "3a", 0, 0, 0], ["Sb", "3b", 0, 0, 0.5], ["F", "18f", 0.0113, 0.3856, 0.2471]], "relaxed_in": "r²SCAN", "starting_structure": "a calculated one from the Materials Project"}, "values": {"electronic_permittivity": 1.99, "refractive_index": 1.41, "principal_refractive_indices": [1.41, 1.41, 1.41], "birefringence": 0.001, "reflectance_below_the_gap": 0.029, "electronic_polarisability_Å3_per_formula_unit": 6.02, "electronic_permittivity_tensor": [[1.99, 0, 0], [0, 1.99, 0], [0, 0, 1.99]], "born_charges_e": [{"site": "Li", "mean": 1.22, "tensor": [[1.19, -0.14, 0], [0.14, 1.19, 0], [0, 0, 1.28]]}, {"site": "Sb", "mean": 4.12, "tensor": [[4.15, 0.08, 0], [-0.08, 4.15, 0], [0, 0, 4.05]]}, {"site": "F", "mean": -0.89, "tensor": [[-0.9, -0.21, 0.26], [-0.23, -0.88, 0.24], [0.25, 0.23, -0.89]]}]}, "ground_state": {"method": "r²SCAN", "program": "dft", "energy_above_hull_meV_per_atom": 0, "magnetic_order": "none"}, "notes_on_the_results": {"notes": ["The remaining notes are on the crystal's structure and ground state.", "Learned potentials relaxed some other structures of this formula and put them higher, and DFT didn't calculate them, so one may still be lower."]}, "run_times": {"this_property": ["HSE06 single point (8 atoms, 3×3×3 k-mesh): 6 s on 16 vCPUs (AMD EPYC).", "HSE06 DFPT permittivity and Born charges with their ground state (8 atoms, 3×3×3 k-mesh, further k-points of its own for the field's response): 17 s on 16 vCPUs (AMD EPYC).", "Together these used 6.1 vCPU-minutes."]}}